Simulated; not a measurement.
{"formula": "ScPtZn2", "space_group": "Pmmn", "property": "surface energy and work function", "of": {"face": "(0 0 1)", "termination": "2 Zn, with Pt at 0.71 Å beneath it as cut"}, "method": {"name": "r²SCAN on a slab", "program": "dft", "known_error": "In our r²SCAN tests, work functions were 0.2 eV too low on average and up to 0.7 (37 faces of 16 crystals), and five elements' mean surface energies within 21% of measurement; compounds' are untested."}, "notes": ["The surface stress is rough: in our test on one face of a metal, it went from 0.8 to 1.9 N/m with the mesh and the thickness.", "The cut breaks 15.2 Pt–Zn (2.65 Å), 15.2 Sc–Zn (2.87 Å) and 15.2 Zn–Zn (2.75 Å) bonds per nm², for the two new faces together.", "The slab is bare and stoichiometric. A learned potential (PET-OMat) chose its cut and starting positions, from which r²SCAN relaxed it. A reconstruction may have been missed, and no other thickness was tried.", "The values leave out spin–orbit coupling."], "structure": {"origin_choice": 2, "cell": {"a": 4.539, "b": 5.809, "c": 4.726}, "sites": [["Sc", "2a", 0.25, 0.25, 0.1461], ["Pt", "2b", 0.25, 0.75, 0.1869], ["Zn", "4e", 0.25, 0.5093, 0.6631]], "relaxed_in": "r²SCAN", "starting_structure": "a calculated one from the Open Quantum Materials Database", "slab": {"atoms": 24, "thickness_A": 14.2, "surface_cell": {"a": 4.54, "b": 5.81, "gamma": 90.0}}}, "values": {"surface_energy_J_per_m2": 1.39, "work_function_eV": 4.36, "tensile_surface_stress_averaged_over_directions_N_per_m": 2.8, "outer_atoms_move_out_from_slab_middle_A": {"Zn": -0.01}}, "ground_state": {"method": "r²SCAN", "program": "dft", "energy_above_hull_meV_per_atom": 24, "magnetic_order": "none"}, "run_times": {"this_property": ["The learned potential PET-OMat, first guess at the structure, which DFT may not use (8 atoms): 11 s on 4 vCPUs (AMD EPYC).", "The learned potential PET-OMat, screening and relaxations of candidate slabs, 3 runs (at most 112 atoms): from 44 s (1 face) to 4.0 min (13 faces) on 16 vCPUs, summing to 5.6 min.", "r²SCAN relaxation in a fixed cell, 4 runs (cell with vacuum): from 19 s (24 atoms, 56 k-points, 7 steps) to 80 s (40 atoms, 32 k-points, 5 steps) on 16 vCPUs, summing to 3.1 min.", "r²SCAN single point, 8 runs: from 12 s (8 atoms, 1,680 k-points) to 73 s (40 atoms, 60 k-points, cell with vacuum) on 16 vCPUs, summing to 4.8 min.", "Together these used 3.6 vCPU-hours.", "These runs were for 4 cuts of its faces together."]}}